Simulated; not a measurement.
{"formula": "C12H16Br2CuN8", "space_group": "C2/c", "property": "relaxed structure and formation energy", "method": {"name": "r²SCAN+rVV10", "program": "dft", "known_error": "On molecular and organic crystals with hydrogen in our tests, none with a Hubbard U, it put 14 formation energies 0.1 eV per atom below their measured enthalpies, and made volumes 5% too small, on average. Its competing phases and elements may have used any of our builds. Put on one zero, their energies agreed within 0.13 meV per atom in nine of ten, but about one magnetic run in fifty ended in another state."}, "notes": ["The hull is built from a list of measured and predicted phases of these elements, in the same method. Most of those were relaxed by a learned potential and then loosely by DFT, which in a few left the potential's cell as it was.", "In our tests the cohesive energies of 22 transition metals missed by 0.4 eV per atom on average, and a compound carries its elements' errors in proportion.", "The formation energy leaves out zero-point energy, which matters with so much hydrogen, and in our tests those of compounds rich in N–H bonds lay 0.06 to 0.19 eV per atom below their measured enthalpies.", "The cohesive energy is relative to free atoms, and not to free molecules.", "An organic compound can lie far above the hull and still keep, since its bonds change only over high barriers.", "The groups are judged by their atoms' distances, and leave out bonds to metals.", "A label such as C1 counts that element's sites, in the structure's order.", "The formation energy is relative to fcc Cu, graphite, N₂ molecules, H₂ molecules and solid Br₂.", "Our list of phases has no other structure of this formula, so none was compared.", "Without a U, the gap in r²SCAN+rVV10 of a compound with moments on an open d shell can be several times too narrow.", "r²SCAN+rVV10 can choose the wrong magnetic order, or give one to a crystal that really has none."], "caution": "Some of these results are doubtful; see the notes after them.", "structure": {"cell": {"a": 14.462, "b": 8.921, "c": 14.005, "beta": 116.55}, "sites": [["Cu", "4c", 0.25, 0.25, 0], ["C", "8f", 0.0316, 0.0188, 0.6366], ["C", "8f", 0.0254, 0.1478, 0.8946], ["C", "8f", 0.1342, 0.0364, 0.4368], ["C", "8f", 0.1677, 0.3291, 0.1542], ["C", "8f", 0.1951, 0.3097, 0.7706], ["C", "8f", 0.2276, 0.2804, 0.6947], ["N", "8f", 0.0388, 0.0955, 0.3907], ["N", "8f", 0.1286, 0.1115, 0.9401], ["N", "8f", 0.1855, 0.3068, 0.256], ["N", "8f", 0.2389, 0.2591, 0.1358], ["H", "8f", 0.0009, 0.2628, 0.8881], ["H", "8f", 0.026, 0.2084, 0.3836], ["H", "8f", 0.1138, -0.0007, 0.675], ["H", "8f", 0.1047, 0.3953, 0.0973], ["H", "8f", 0.1454, 0.3546, 0.2931], ["H", "8f", 0.1297, 0.3737, 0.7652], ["H", "8f", 0.2048, 0.1005, 0.4681], ["H", "8f", 0.196, 0.313, 0.6119], ["Br", "8f", 0.0927, 0.4581, 0.414]], "relaxed_in": "r²SCAN+rVV10", "before_relaxation": {"source": "a measured one from the Crystallography Open Database", "space_group": "C2/c", "cell": {"a": 14.739, "b": 9.029, "c": 14.269, "beta": 115.95}, "sites": [["Cu", "4c", 0.25, 0.25, 0], ["C", "8f", 0.0242, 0.0217, 0.6346], ["C", "8f", 0.03, 0.1474, 0.8937], ["C", "8f", 0.136, 0.0297, 0.4395], ["C", "8f", 0.1664, 0.3294, 0.1507], ["C", "8f", 0.2009, 0.3052, 0.7752], ["C", "8f", 0.234, 0.2759, 0.7022], ["N", "8f", 0.044, 0.0912, 0.395], ["N", "8f", 0.1306, 0.1134, 0.9401], ["N", "8f", 0.1811, 0.3098, 0.2492], ["N", "8f", 0.2357, 0.261, 0.1327], ["H", "8f", 0.003, 0.245, 0.883], ["H", "8f", 0.03, 0.189, 0.386], ["H", "8f", 0.098, 0.013, 0.668], ["H", "8f", 0.113, 0.386, 0.1], ["H", "8f", 0.143, 0.346, 0.278], ["H", "8f", 0.143, 0.362, 0.764], ["H", "8f", 0.197, 0.09, 0.467], ["H", "8f", 0.204, 0.308, 0.632], ["Br", "8f", 0.0955, 0.4536, 0.4144]]}}, "values": {"formation_energy_eV_per_atom": -0.117, "energy_above_hull_meV_per_atom": 178, "cohesive_energy_eV_per_atom": 4.61, "band_gap_eV": 1.95, "gap_is_direct": false, "least_direct_gap_eV": 2.38, "density_g_per_cm3": 2.04, "volume_Å3_per_atom": 10.36, "magnetic_order": "ferromagnetic", "kind_of_order_is_decided_in_this_method": false, "net_moment_μB_per_formula_unit": 1.0, "covalent_groups_of_non_metals_per_formula_unit": {"C3H4N2": 4}, "dimensions_of_bonding": 0, "is_polar": false, "nearest_neighbours_Å": {"N–H": 1.02, "C–H": 1.08, "C–N": 1.32, "Cu–N": 1.98, "H–Br": 2.34}, "neighbours": {"Cu": "4 N (2 at 1.98 and 2 at 2.00 Å) and 2 Br at 3.31 Å [CuN₄ square]", "C1, C2, C5 and C6": "1 H at 1.08 Å, 1 C at 1.37 Å and 1 N at 1.37 Å (C–C–N 106 to 109°)", "C3 and C4": "1 H at 1.08 Å and 2 N at 1.32 to 1.35 Å (N–C–N 110°)", "N1 and N3": "1 H at 1.02 to 1.03 Å and 2 C at 1.34 to 1.37 Å (C–N–C 108 to 109°)", "N2 and N4": "2 C at 1.32 to 1.37 Å (107° apart) and 1 Cu at 1.98 to 2.00 Å", "H1, H3, H4, H6, H7 and H8": "1 C at 1.08 Å", "H2 and H5": "1 N at 1.02 to 1.03 Å, facing 1 Br at 2.34 to 2.39 Å (N–H···Br 149 to 166°)", "Br": "2 H at 2.34 and 2.39 Å (bonded to other atoms) and 1 Cu at 3.31 Å"}, "shortest_distances_of_other_pairs_Å": {"Cu–C": 2.96}, "lowest_mixture_of_other_formulas": [{"formula": "C3H6N6", "space_group": "P2_1/c", "share_of_atoms": 0.321, "formation_energy_eV_per_atom": -0.23}, {"formula": "NH4Br", "space_group": "P-43m", "share_of_atoms": 0.308, "formation_energy_eV_per_atom": -0.6, "structure_is_from": "the Materials Project"}, {"formula": "C", "share_of_atoms": 0.244}, {"formula": "NH3", "space_group": "P2_13", "share_of_atoms": 0.103, "formation_energy_eV_per_atom": -0.365, "structure_is_from": "the Materials Project"}, {"formula": "Cu", "share_of_atoms": 0.026}], "energy_above_that_mixture_meV_per_atom": 178}, "measured": ["Measured at 293 K: a = 14.739 Å, b = 9.029 Å, c = 14.269 Å and β = 115.95° (Parker and Breneman, Acta Crystallographica C, 1995; COD 2003544). The relaxed volume is 5.3% smaller. In the measured cell, the relaxed fractional coordinates put every atom but H within 0.12 Å of its measured place, and every H within 0.27 Å. A measured place of H is often rough, above all where it was found with X-rays, which hardly see H and put it too near the atom that it is bonded to."], "notes_on_the_results": {"notes": ["DFT reaches this structure both by itself and after a learned potential has taken the relaxation's first steps. No distortion of lower symmetry was looked for, except any that an order of spins or orbitals brings, so the crystal may be unstable against one.", "Its volume ends 5% smaller than in the measured structure from which it began. The calculation leaves out thermal and zero-point expansion.", "The strongest bonds, judged by their lengths, form separate CuC₁₂N₈H₁₆Br₂ groups, and the shortest contact between those is H–H at 2.31 Å. Between atoms other than H it is N–Br at 3.31 Å.", "The magnetic order is undecided, since the lowest states are too close to rank with confidence. The spins lie 7.5 Å or more apart and hardly couple, so they would be paramagnetic at all but the lowest temperatures.", "The band gap runs from the top of the valence bands at the zone-boundary point k = (0.5, 0.5, −0.5) in the majority spin to the bottom of the conduction bands at the zone-boundary point k = (1, 0, 0) in the other. The least direct gap within one spin lies at Γ. Here k is in the reciprocal axes of the conventional cell."]}, "run_times": {"relaxation_and_ground_state": ["The learned potential PET-MAD, first guess at the structure, which DFT may not use (78 atoms): 59 s on 4 vCPUs (AMD EPYC).", "r²SCAN+rVV10 single point, 12 runs: from 4 s (78 atoms, 15 k-points, light settings) to 57 s (156 atoms, 9 k-points, spin-polarised, light settings) on 16 vCPUs, summing to 4.7 min.", "r²SCAN+rVV10 relaxation, 4 runs (78 atoms, spin-polarised): from 17 s (15 k-points, 7 steps) to 80 s (15 k-points, 10 steps) on 16 vCPUs, summing to 3.3 min.", "r²SCAN+rVV10 single point with band energies, 2 runs (78 atoms, 63 k-points, spin-polarised): 39 s (bands at 61 k-points) and 98 s (bands at 41 k-points) on 16 vCPUs.", "Together these used 2.8 vCPU-hours."]}}